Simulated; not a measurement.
{"subject": "Diffusion of one Ru adatom on two layers of pseudomorphic Cu on Ir(111)", "series": ["Adatoms on two layers of pseudomorphic Cu on Ir(111), in which the adatom changes", "Ru adatoms on Ir(111), with a pseudomorphic cap beneath them, in which the cap changes"], "substrate": "The cell has Cu₃₂Ir₄₈ and one adatom, in 10.84 × 10.84 Å at 60°, and is 24.4 Å high. It was cut from the fcc crystal (a = 3.834 Å in r²SCAN+rVV10), with close-packed rows along x, and its lowest 32 atoms are held. The added element's arrangement is a chosen model, begun on the sites that continue the metal's own stacking, and wasn't compared with others, such as mixed, clustered or misfitted ones. The clean slab was relaxed in each semilocal method, also from one random shake, which found nothing lower by over 0.02 eV. No other reconstruction was tried, whatever the real face does.", "method": {"r²SCAN+rVV10": "Plane-wave PAW in the DFT code, with a cutoff of 570 eV (the middle of a smooth one), 3 × 3 k-points centred on Γ, Gaussian smearing of 0.15 eV extrapolated to zero, and a dipole correction. Spin is collinear, with a free moment. Each site and saddle is converged to 0.03 eV/Å on DFT's own forces, and each saddle's DFT curvature along its path is negative or nearly zero, unless a doubt says otherwise. Forces had an SCF tolerance of 1e-6 eV an atom, which is looser than the default. Each energy had the default, and the program's search for lower electronic states.", "PBEsol": "Converged in the same way at its own lattice constant (-0.1%), with a cutoff of 420 eV. Its points began at r²SCAN+rVV10's, and it had no search of its own for other sites or paths.", "RPBE": "Converged in the same way at its own lattice constant (+1.4%), with a cutoff of 420 eV. Its points began at r²SCAN+rVV10's, and it had no search of its own for other sites or paths.", "search": "The learned potential PET-MAD-S v1.6.0 and then PET-OMat-S v1.0.0, corrected to this case's 19 r²SCAN+rVV10 points, proposed the structures. From 6 unlike places it found 2 sites and traced 2 paths between sites, and 2 exchanges with one surface atom, of which DFT followed the lowest if it came within about 0.6 eV of the hops. Every energy here is DFT's, but which sites a saddle joins, and the stability of each point in other directions, rest on that corrected potential.", "left_out": "The energies have no zero-point or thermal part, and no spin–orbit coupling. The cell is neutral, and the surface has no defects but those named."}, "known_errors": ["No measurement on a strained, capped, alloyed or partly covered metal was compared. Against 87 measured barriers on flat faces, mostly of metals, r²SCAN+rVV10's median error is 26% (0.08 eV), more often too high than too low, which misses our mark of 20%. Between cases that share an adatom or a substrate and differ by over 0.1 eV, it has the right order in 169 of 186 pairs, with a mean error of 47% of the mean difference. The measurements have errors too, and those of different laboratories sometimes differ severalfold. On the 67 that all three have, the median errors are 25% in r²SCAN+rVV10, 26% in PBEsol and 19% in RPBE.", "Against 26 measured adsorption energies of metal atoms, nearly all on metals, r²SCAN+rVV10's median error is 26% (0.53 eV; always guessing the measured median gives 15%), and it binds too strongly in 21. That misses our mark of 10%.", "A harder search from other starts, begun on another potential, was made for 24 random cases of this sort. It changed none of 31 barriers by over 0.03 eV, and 2 more had a value in only one of the searches. Rearranged structures are only met by chance, and it met one over 0.1 eV below the usual search's lowest in 1 of those cases. In one its lowest site was 1.6 eV (20%) higher.", "In 15 random cases on flat metals, two more layers with a finer k-mesh and more vacuum changed barriers by a mean of 0.01 eV (2% of their mean size) and at most 0.03 eV, and adsorption energies by a mean of 0.04 eV (1% or less of their mean size) and at most 0.14 eV. In 1 case the larger cell gave no barrier. In one more the two cells' lowest sites were unlike structures, 2.8 eV apart.", "In 11 random cases on flat metals, a wider cell changed barriers by a mean of 0.01 eV (3% of their mean size) and at most 0.07 eV, and adsorption energies by a mean of 0.04 eV (1% of their mean size) and at most 0.11 eV. In one more the two cells' lowest sites were unlike structures, 1.1 eV apart."], "meanings": "An adsorption energy is from the clean slab and the free atom, and is negative where the atom binds. A barrier for hopping is the highest saddle on the lowest route that was found from the adatom's lowest site to a copy of it, less that site's energy. A structure counts as rearranged, and not as a site, if an atom of the slab has left its place, or if the adatom lies over 2 Å below where it would touch the slab from above (by covalent radii). In an exchange the adatom takes a surface atom's place, and that atom becomes the adatom. Its barrier also counts from the lowest site.", "doubts": ["Some of these results are doubtful; see the notes after them."], "energies_eV": {"barrier for hopping, in the easiest direction": {"r²SCAN+rVV10": 0.26, "PBEsol": 0.426, "RPBE": 0.084}, "barrier for exchange with a surface atom": {"r²SCAN+rVV10": 0.21, "PBEsol": 0.102, "RPBE": 0.252}, "adsorption energy": {"r²SCAN+rVV10": -3.833, "PBEsol": -4.54, "RPBE": -2.91}, "adsorption energy in the rearranged structure": {"r²SCAN+rVV10": -4.609}}, "agreement_between_methods": ["The barrier for hopping spans 0.342 eV among these 3 methods, or 133% of their mean size.", "The adsorption energy spans 1.630 eV among these 3 methods, or 43% of their mean size.", "Of the easiest hop and exchange, the easiest hop is lower in RPBE, while exchange is lower in r²SCAN+rVV10 and PBEsol.", "They agree on the sign of each energy that more than one of them gives."], "rates_per_second": {"about": "At 25, 100, 250 and 400 °C, for crossing one copy of that saddle from the site that its barrier counts from, by transition-state theory with no tunnelling or recrossing. Every method takes r²SCAN+rVV10's prefactors, which treat the adatom alone, on a held slab, as a quantum harmonic oscillator. The prefactors haven't been checked against measurements, and an error of 0.1 eV in a barrier changes a rate 49-fold at 25 °C and 5.6-fold at 400 °C.", "hopping, in the easiest direction": {"prefactor": "5.0e12, 4.9e12, 4.9e12, 4.9e12 (from vibrations of 3.8, 4.7 and 4.7 THz at the site, and 3.8 and 4.5 THz across the saddle)", "note": "The barrier is under 3 kT from 100 °C in RPBE. The motion is then no longer by separate hops, and the rate is only a scale.", "r²SCAN+rVV10": "2.0e8, 1.5e9, 1.5e10, 5.5e10", "PBEsol": "3.1e5, 8.7e6, 3.9e8, 3.2e9", "RPBE": "1.9e11, 3.6e11, 7.6e11, 1.1e12", "fastest_over_slowest": "6.0e5, 4.2e4, 2.0e3, 3.6e2"}, "exchange with a surface atom": {"prefactor": "5.0e12, 4.9e12, 4.9e12, 4.9e12 (assumed to be that for hopping in the easiest direction, so these rates may be tenfold off or more)", "note": "The barrier is under 3 kT from 250 °C in PBEsol. The motion is then no longer by separate hops, and the rate is only a scale.", "r²SCAN+rVV10": "1.4e9, 7.2e9, 4.6e10, 1.3e11", "PBEsol": "9.4e10, 2.1e11, 5.1e11, 8.4e11", "RPBE": "2.7e8, 1.9e9, 1.8e10, 6.3e10", "fastest_over_slowest": "3.4e2, 1.1e2, 28, 13"}}, "routes_in_r²SCAN+rVV10": {"barrier for hopping, in the easiest direction": "Routes of this height span the whole plane. On the corrected potential one of them has 2 moves, of 1.7 and 1.7 Å, and advances by (-1.4, -2.4) Å.", "barrier for exchange with a surface atom": "On the corrected potential the Cu atom that is pushed out ends 2.9 Å from where the adatom was."}, "sites_and_saddles_in_r²SCAN+rVV10": {"lowest site": {"place": "an hcp hollow (above an atom of the second layer)", "nearest_neighbours_A": "2 Cu at 2.34, 1 Cu at 2.35, 1 Cu at 2.65", "height_over_the_clean_slab's_outermost_atom_A": 0.95, "most_displaced_atom_of_the_slab": "Cu, by 0.57 Å", "adatom's_Bader_charge_e": -0.04, "adatom's_Hirshfeld_moment_muB": 2.02, "cell's_moment_muB": 2.41, "change_in_the_work_function_eV": -0.06, "atoms_around_the_adatom_A": "Ru 0.00 0.00 0.00; Cu 1.85 1.07 -0.97; Cu -1.85 1.06 -0.97; Cu 0.00 -2.13 -0.97; Cu 0.00 0.00 -2.65; Cu 0.00 2.97 -0.91; Cu 2.57 -1.49 -0.91; Cu -2.57 -1.49 -0.91; Cu 2.76 -0.03 -2.87; Cu 1.36 2.40 -2.87; Cu -1.36 2.41 -2.87; Cu 1.40 -2.38 -2.87; Cu -2.76 -0.03 -2.87; Cu -1.41 -2.38 -2.87"}, "saddle of the hop": {"energy_over_the_lowest_site_eV": 0.26, "place": "0.3 Å from an fcc hollow (above no atom of the second layer)", "nearest_neighbours_A": "2 Cu at 2.38, 1 Cu at 2.49", "height_over_the_clean_slab's_outermost_atom_A": 1.62, "most_displaced_atom_of_the_slab": "Cu, by 0.29 Å", "adatom's_Bader_charge_e": 0.01, "adatom's_Hirshfeld_moment_muB": 2.48, "cell's_moment_muB": 2.69, "change_in_the_work_function_eV": -0.22, "adatom's_rough_share_of_the_motion_along_the_path": 0.6, "atoms_around_the_adatom_A": "Ru 0.00 0.00 0.00; Cu 0.37 1.68 -1.64; Cu -1.27 -1.16 -1.64; Cu 1.68 -0.97 -1.56; Cu -2.26 1.31 -1.52; Cu 0.27 -3.27 -1.58; Cu 2.97 1.40 -1.58; Cu -1.04 0.60 -3.50; Cu 0.28 -1.72 -3.51; Cu 1.63 0.62 -3.51"}, "saddle of the exchange": {"energy_over_the_lowest_site_eV": 0.21, "nearest_neighbours_A": "1 Cu at 2.28, 2 Cu at 2.39, 1 Cu at 2.41", "height_over_the_clean_slab's_outermost_atom_A": 0.39, "most_displaced_atom_of_the_slab": "Cu, by 1.37 Å, with its neighbours 2 Cu at 2.20, 1 Ru at 2.28, 2 Cu at 2.46, 1 Cu at 2.58 Å", "adatom's_Bader_charge_e": -0.09, "adatom's_Hirshfeld_moment_muB": 1.74, "cell's_moment_muB": 2.37, "change_in_the_work_function_eV": 0.14, "adatom's_rough_share_of_the_motion_along_the_path": 0.43, "atoms_around_the_adatom_A": "Ru 0.00 0.00 0.00; Cu 0.00 -2.27 -0.27; Cu 1.72 1.62 -0.37; Cu -1.72 1.62 -0.37; Cu 0.00 0.76 -2.29; Cu 2.67 -0.88 -0.33; Cu -2.67 -0.88 -0.33; Cu 1.34 -1.67 -2.24; Cu -1.35 -1.67 -2.24; Cu 2.75 0.63 -2.29; Cu -2.75 0.63 -2.29; Cu 0.00 3.73 -0.38; Cu -1.86 -3.44 -0.30; Cu 1.86 -3.45 -0.30; Cu 1.35 3.01 -2.31; Cu -1.35 3.01 -2.31"}, "end of the exchange": {"nearest_neighbours_A": "1 Cu at 2.43, 2 Cu at 2.52, 1 Cu at 2.54, 2 Cu at 2.66, 2 Cu at 2.68, 2 Cu at 2.80", "height_over_the_clean_slab's_outermost_atom_A": 0.07, "most_displaced_atom_of_the_slab": "Cu, by 2.46 Å, with its neighbours 2 Cu at 2.36, 1 Ru at 2.43 Å", "place": "in the place of the atom that it pushed out", "adatom's_Bader_charge_e": -0.17, "adatom's_Hirshfeld_moment_muB": 1.34, "cell's_moment_muB": 1.62, "change_in_the_work_function_eV": -0.12, "atoms_around_the_adatom_A": "Ru 0.00 0.00 0.00; Cu -1.49 -0.86 1.72; Cu 1.32 -0.82 -1.98; Cu -0.05 1.55 -1.99; Cu -1.40 -0.81 -1.96; Cu 1.31 2.31 -0.04; Cu 2.66 -0.02 -0.04; Cu 1.30 -2.34 -0.03; Cu -1.38 2.30 -0.03; Cu -1.37 -2.44 -0.04; Cu -2.80 0.03 -0.04; Cu 2.66 1.54 -1.96; Cu -0.03 -3.15 -1.96; Cu -2.75 1.55 -1.96"}, "other site 1": {"energy_over_the_lowest_site_eV": 0.253, "place": "an fcc hollow (above no atom of the second layer)", "nearest_neighbours_A": "3 Cu at 2.41", "height_over_the_clean_slab's_outermost_atom_A": 1.61, "most_displaced_atom_of_the_slab": "Cu, by 0.22 Å", "adatom's_Bader_charge_e": 0.02, "adatom's_Hirshfeld_moment_muB": 2.51, "cell's_moment_muB": 2.69, "change_in_the_work_function_eV": -0.22, "atoms_around_the_adatom_A": "Ru 0.00 0.00 0.00; Cu 0.00 1.79 -1.61; Cu -1.54 -0.90 -1.61; Cu 1.55 -0.89 -1.61; Cu -2.65 1.53 -1.57; Cu 2.66 1.53 -1.57; Cu 0.00 -3.07 -1.57; Cu -1.33 0.77 -3.50; Cu 1.34 0.77 -3.50; Cu 0.00 -1.54 -3.50"}}, "clean_surface": {"work_function_eV": {"r²SCAN+rVV10": 4.56, "PBEsol": 4.6, "RPBE": 4.32}, "top_layer's_d_band_centre_from_the_Fermi_level_eV": {"r²SCAN+rVV10": {"Cu": -2.38}}}, "free_atom": {"moment_muB": {"r²SCAN+rVV10": 4.0, "PBEsol": 4.0, "RPBE": 4.0}}, "notes_on_the_results": {"doubts": ["The search met a structure in which the atom has gone beneath the surface, or displaced or reacted with its atoms, and which is 0.78 eV lower in r²SCAN+rVV10. So any barriers are those of a metastable adatom. In r²SCAN+rVV10 that structure is the exchange's end.", "At the lowest site the atom lies at least partly within the top layer, so it is no ordinary adatom, and a hop's barrier includes its climb out."]}, "run_times": ["r²SCAN+rVV10 relaxation of a bulk metal in the DFT code (1 atoms): 12 s on 8 vCPUs (AMD EPYC).", "r²SCAN+rVV10 relaxation of a clean slab (80 atoms): 1,853 s on 16 vCPUs (AMD EPYC).", "search for sites and paths on the learned potential PET-MAD-S v1.6.0 (81 atoms): 253 s on 8 vCPUs (Intel Xeon).", "r²SCAN+rVV10 single points that steer the search in the DFT code, 6 runs (81 atoms): 172 to 1,007 s each on 16 vCPUs (AMD EPYC, AMD EPYC 9755, Intel Xeon, Intel Xeon 6975P-C).", "search for sites and paths on the learned potential PET-OMat-S v1.0.0, corrected to the DFT points so far, 3 runs (81 atoms): 192 to 244 s each on 8 vCPUs (AMD EPYC).", "r²SCAN+rVV10 points that settle a minimum, and its search for lower states, in the DFT code, 3 runs (81 atoms): 855 to 2,248 s each on 16 vCPUs (AMD EPYC, Intel Xeon).", "r²SCAN+rVV10 points that settle a saddle, and its search for lower states, in the DFT code, 2 runs (81 atoms): 1,367 to 2,259 s each on 16 vCPUs (Intel Xeon).", "r²SCAN+rVV10 single point of a clean slab, with the search for lower states, in the DFT code (80 atoms): 2,869 s on 16 vCPUs (Intel Xeon).", "r²SCAN+rVV10 states of a free atom in the DFT code (1 atoms): 60 s on 8 vCPUs (AMD EPYC).", "r²SCAN+rVV10 single points for the adatom's vibrations in the DFT code, 2 runs (81 atoms): 1,038 to 1,102 s each on 16 vCPUs (AMD EPYC, Intel Xeon).", "PBEsol relaxation of a bulk metal in the DFT code (1 atoms): 8 s on 8 vCPUs (AMD EPYC).", "PBEsol relaxation of a clean slab, 2 runs (80 atoms): 22 to 283 s each on 16 vCPUs (AMD EPYC).", "PBEsol single point of a clean slab, with the search for lower states, in the DFT code (80 atoms): 527 s on 16 vCPUs (AMD EPYC).", "PBEsol states of a free atom in the DFT code (1 atoms): 14 s on 8 vCPUs (AMD EPYC).", "PBEsol points that settle a minimum, and its search for lower states, in the DFT code, 2 runs (81 atoms): 642 to 775 s each on 16 vCPUs (Intel Xeon, Intel Xeon 6975P-C).", "PBEsol points that settle a saddle, and its search for lower states, in the DFT code, 2 runs (81 atoms): 582 to 1,702 s each on 16 vCPUs (AMD EPYC, Intel Xeon).", "RPBE relaxation of a bulk metal in the DFT code (1 atoms): 9 s on 8 vCPUs (AMD EPYC).", "RPBE relaxation of a clean slab, 2 runs (80 atoms): 37 to 296 s each on 16 vCPUs (AMD EPYC).", "RPBE single point of a clean slab, with the search for lower states, in the DFT code (80 atoms): 621 s on 16 vCPUs (Intel Xeon).", "RPBE states of a free atom in the DFT code (1 atoms): 16 s on 8 vCPUs (AMD EPYC).", "RPBE points that settle a minimum, and its search for lower states, in the DFT code, 2 runs (81 atoms): 383 to 729 s each on 16 vCPUs (AMD EPYC, Intel Xeon).", "RPBE points that settle a saddle, and its search for lower states, in the DFT code, 2 runs (81 atoms): 674 to 1,609 s each on 16 vCPUs (AMD EPYC, Intel Xeon)."]}